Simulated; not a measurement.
{"formula": "CaY2Rh2", "space_group": "P4/mbm", "property": "Bader charges", "method": {"name": "r²SCAN, with Bader's analysis of the density", "program": "our DFT code", "known_error": "In our tests on over 100 crystals, our DFT code's and VASP's mean charges of an element differed by 0.01 e in the median, and by about 0.3 e at most, in perchlorates, where our DFT code's match a calculation with all the electrons."}, "notes": ["A Bader charge is not an oxidation state: in a salt it's usually smaller, and in an alloy it also counts how the atoms share the space.", "Our own script averages the atoms' charges, and gives any maximum of the density on a bond between two like atoms of a non-metal or metalloid to those atoms.", "Electrons between the atoms, as in an electride, count as an atom's unless the density has a maximum there."], "values": {"mean_charges_e": {"Ca": 1.14, "Y": 1.52, "Rh": -2.09}, "mean_basin_volumes_Å3": {"Ca": 15.9, "Y": 16.8, "Rh": 32.4}}, "structure": {"cell": {"a": 7.948, "c": 3.617}, "sites": [["Ca", "2a", 0, 0, 0], ["Y", "4h", 0.1501, 0.6501, 0.5], ["Rh", "4g", 0.3556, 0.8556, 0]], "relaxed_in": "r²SCAN", "starting_structure": "a calculated one from the Alexandria database"}, "ground_state": {"method": "r²SCAN", "program": "our DFT code", "energy_above_hull_meV_per_atom": 74, "magnetic_order": "none"}, "run_times": {"this_property": ["Our DFT code, r²SCAN single point with Bader charges (10 atoms, 400 k-points): 23 s on 4 vCPUs (AMD EPYC)."]}}